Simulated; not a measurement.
{"material": "HfB₂ on CdTe(001)", "family": "semiconductors under one contact", "design": {"semiconductor": "CdTe", "face": "(001)", "contact": "HfB2"}, "name": "HfB₂ on CdTe(001)", "semiconductor": "CdTe", "semiconductor_face": "(001)", "contact": "HfB2", "contact_structure": "AlB₂ type", "contact_space_group": "P6/mmm", "spin": "none, so any magnetic order is left out", "terminating_element": null, "segregated_element": null, "method": "Periodic cells of alternating semiconductor and contact, each with two interfaces and its own orientation of the contact, which takes the strain. The learned potential PET-MAD chose each cell's endings and arrangement. Our DFT code then relaxed all but the semiconductor's middle in r²SCAN (PAW, 480 eV). A barrier joins r²SCAN's Fermi level to the bulk's HSE06 band edges through the electrostatic potential in that middle, with spin–orbit coupling in the valence edge. It and the interface energy are means of the cell's two interfaces. The interface energy is against the bulk semiconductor and the strained contact, whose strain energy is the learned potential's, at the chemical potentials given, which are in the middle of any range that is left free, and against the pure element for any added atoms. That with no reservoir has each cell at the potentials that favour it least, of those that the two crystals allow. A relaxation has settled once its forces are under 0.12 eV/Å and the next step promises under 0.03 eV, or once they are under 0.35 eV/Å and two steps have gained under 0.03 eV.", "check_against_measurements": {"summary": "The calculated electron barriers were compared with 84 published values, for cleanly laid metals and a few silicides on 16 semiconductors, and their difference between two semiconductors under one contact was 0.42 eV off (root mean square), or 0.38 eV without two partly finished cases. Diamond, SiC, GaN and ZnO were then set aside, as their barriers had been 0.6 to 1.2 eV off in separate checks of changing the contact, and on the other eleven it was 0.30 eV off, against 0.58 eV for predicting none, with barriers that were 0.16 eV too low on average, and nearly 0.4 eV on ZnS, ZnTe and CdTe. The difference between two contacts on one III–V crystal was worse than predicting none, and so was that between two nitrides or other such compounds on Si or Ge. On Ge, counting a later comparison, six of the seven contacts that were calculated under 0.35 eV measure 0.49 to 0.60. The ordered alloys, InAs, GaSb, AlSb, AlP, BP, BAs, BeTe, CdSe, the polar faces of CdS, compound contacts on any of these but Si and Ge, hole barriers, interface energies and the effect of changing the face are unchecked.", "properties": {"electron barrier": {"bar": "missed, with an error in a change of 0.42 eV, against a bar of 0.40 and 1.50 for predicting no change, once two partly finished cases are counted", "least_change_taken_as_resolved": "0.45 eV"}}, "failed": {"a barrier's change between two contacts on one III–V crystal": "an error in a change of 0.22 eV, against a bar of 0.40 and 0.17 for predicting no change", "a barrier's change between two nitrides or other such compounds on Si or Ge": "an error in a change of 0.36 eV, against a bar of 0.40 and 0.26 for predicting no change"}}, "notes": ["every interface is clean and at 0 K; the search lets the outer 3 to 4 Å of each crystal mix, which for a reactive metal can take up most or all of the contact, as that may be only 11 Å thick", "the search is short and can miss the lowest arrangement, and the barriers have no image lowering or band bending", "the k-mesh is shifted to leave out the zone's centre, so states at a band's very edge aren't sampled; a negative barrier means that the Fermi level lies in the band, and its size is rough", "VASP supplied the band edges' small steps from the k-mesh to the true extrema, and the spin–orbit shift"], "caution": "Some of these results are doubtful; see the notes after them.", "electron_barrier_eV": 0.18, "hole_barrier_eV": 1.06, "hse06_band_gap_eV": 1.24, "interface_energy_J_per_m2": 1.96, "interface_energy_with_no_reservoir_J_per_m2": 2.92, "values_are": "means over the cells", "cells_without_a_result": 0, "barrier_standard_error_eV": 0.17, "barrier_standard_error_is": "from the difference between a cell's two interfaces", "chemical_potentials_against_the_elements_eV": {"Cd": -0.57, "Te": -0.57, "Hf": -1.6, "B": -0.8}, "cells": [{"contact_face": "(10-11)", "contact_strains_percent": [5.1, -1.4], "area_angstrom2": 43.0, "formula": "B36Cd14Hf18Te16", "electron_barrier_eV": 0.11, "hole_barrier_eV": 1.13, "interface_energy_J_per_m2": 2.17, "rough_electron_barriers_at_the_semiconductors_upper_and_lower_faces_from_the_field_in_its_middle_eV": [0.16, 0.05], "k_mesh": [4, 4, 1], "largest_force_eV_per_angstrom": 0.081, "relaxation_settled": true, "thickest_mixed_layer_angstrom": 0.0, "contact_atoms": 54, "contact_atoms_over_3.6_angstrom_from_the_semiconductors": 36, "structure_from_the_learned_potential": {"lattice_angstrom": [[4.639, 4.639, 0.0], [-4.639, 4.639, 0.0], [1.991, -0.062, 37.541]], "species": ["B", "B", "B", "Hf", "Hf", "Hf", "B", "B", "B", "B", "B", "B", "Hf", "Hf", "Hf", "B", "B", "B", "Te", "Te", "Cd", "Cd", "Te", "Te", "Cd", "Cd", "Te", "Te", "Cd", "Cd", "Te", "Te", "Cd", "Cd", "Te", "Te", "Cd", "Cd", "Te", "Te", "Cd", "Cd", "Te", "Te", "Cd", "Cd", "Te", "Te", "B", "B", "B", "Hf", "Hf", "Hf", "B", "B", "B", "B", "B", "B", "Hf", "Hf", "Hf", "B", "B", "B", "B", "B", "B", "Hf", "Hf", "Hf", "B", "B", "B", "B", "B", "B", "Hf", "Hf", "Hf", "B", "B", "B"], "cartesian_positions_angstrom": [[-1.544, 5.853, -15.988], [1.548, 5.853, -15.988], [0.002, 1.21, -15.963], [0.002, 3.818, -15.646], [-3.092, 3.837, -15.627], [3.096, 3.837, -15.627], [0.001, 6.45, -15.286], [-1.549, 1.798, -15.284], [1.552, 1.798, -15.284], [1.551, 2.911, -13.835], [-1.546, 2.911, -13.834], [0.002, 7.547, -13.754], [-1.521, 5.578, -13.553], [1.526, 5.577, -13.554], [0.002, 0.981, -13.459], [0.002, 3.502, -13.235], [-3.079, 3.447, -13.192], [3.082, 3.447, -13.193], [-2.805, 4.597, -11.211], [2.814, 4.593, -11.209], [0.006, 3.487, -10.935], [0.0, 9.203, -8.813], [0.006, 2.576, -8.204], [0.005, 6.57, -8.244], [-2.418, 2.33, -6.54], [2.431, 2.328, -6.54], [-2.32, 4.639, -4.92], [2.32, 4.639, -4.92], [4.639, 4.639, -3.28], [0.0, 4.639, -3.28], [0.0, 2.32, -1.64], [0.0, 6.959, -1.64], [2.32, 6.959, 0.0], [2.32, 2.32, 0.0], [-2.32, 4.639, 1.64], [2.32, 4.639, 1.64], [4.639, 4.639, 3.28], [0.0, 4.639, 3.28], [0.0, 2.32, 4.92], [0.0, 6.959, 4.92], [2.304, 7.15, 6.561], [2.312, 2.256, 6.515], [-1.972, 4.74, 8.263], [2.154, 4.597, 8.2], [-4.529, 4.679, 9.118], [1.817, 3.732, 10.873], [-0.877, 2.402, 11.065], [0.194, 6.988, 11.089], [0.432, 8.205, 13.071], [-1.079, 3.58, 13.087], [1.996, 3.53, 13.125], [2.001, 6.065, 13.342], [0.469, 1.463, 13.417], [-1.131, 6.105, 13.427], [-2.646, 4.119, 13.626], [3.547, 4.118, 13.715], [0.442, 4.124, 13.722], [3.546, 5.241, 15.163], [0.44, 5.244, 15.163], [-2.648, 5.228, 15.166], [0.447, 7.842, 15.509], [-1.101, 3.202, 15.512], [1.991, 3.224, 15.526], [1.992, 5.832, 15.843], [0.446, 1.188, 15.865], [-1.103, 5.827, 15.868], [1.993, 6.982, 17.288], [0.447, 2.345, 17.296], [-1.1, 6.984, 17.295], [0.446, 4.955, 17.645], [3.539, 4.954, 17.645], [-2.647, 4.949, 17.645], [-1.101, 2.915, 17.998], [1.992, 2.916, 18.001], [0.446, 7.554, 17.998], [-1.1, 4.064, 19.426], [1.993, 4.063, 19.422], [0.447, 8.703, 19.426], [1.993, 6.669, 19.773], [0.446, 2.025, 19.773], [-1.1, 6.664, 19.773], [0.446, 4.634, 20.127], [3.538, 4.633, 20.127], [-2.647, 4.635, 20.136]]}, "structure_relaxed_in_r2scan": {"lattice_angstrom": [[4.639, 4.639, 0.0], [-4.639, 4.639, 0.0], [1.99, -0.062, 37.527]], "species": ["B", "B", "B", "Hf", "Hf", "Hf", "B", "B", "B", "B", "B", "B", "Hf", "Hf", "Hf", "B", "B", "B", "Te", "Te", "Cd", "Cd", "Te", "Te", "Cd", "Cd", "Te", "Te", "Cd", "Cd", "Te", "Te", "Cd", "Cd", "Te", "Te", "Cd", "Cd", "Te", "Te", "Cd", "Cd", "Te", "Te", "Cd", "Cd", "Te", "Te", "B", "B", "B", "Hf", "Hf", "Hf", "B", "B", "B", "B", "B", "B", "Hf", "Hf", "Hf", "B", "B", "B", "B", "B", "B", "Hf", "Hf", "Hf", "B", "B", "B", "B", "B", "B", "Hf", "Hf", "Hf", "B", "B", "B"], "cartesian_positions_angstrom": [[-1.544, 5.86, -15.983], [1.549, 5.86, -15.983], [0.002, 1.208, -15.944], [0.002, 3.819, -15.645], [-3.092, 3.843, -15.631], [3.097, 3.843, -15.631], [0.002, 6.449, -15.291], [-1.555, 1.792, -15.262], [1.559, 1.792, -15.262], [1.554, 2.952, -13.861], [-1.55, 2.951, -13.86], [0.002, 7.561, -13.75], [-1.501, 5.586, -13.572], [1.506, 5.586, -13.572], [0.002, 1.006, -13.452], [0.002, 3.481, -13.241], [-3.077, 3.438, -13.186], [3.082, 3.439, -13.187], [-2.812, 4.64, -11.225], [2.815, 4.638, -11.223], [0.004, 3.445, -10.968], [0.002, 9.169, -8.873], [0.004, 2.535, -8.189], [0.003, 6.549, -8.235], [-2.411, 2.328, -6.562], [2.419, 2.328, -6.561], [-2.32, 4.639, -4.92], [2.32, 4.639, -4.92], [4.639, 4.639, -3.28], [0.0, 4.639, -3.28], [0.0, 2.32, -1.64], [0.0, 6.959, -1.64], [2.32, 6.959, 0.0], [2.32, 2.32, 0.0], [-2.32, 4.639, 1.64], [2.32, 4.639, 1.64], [4.639, 4.639, 3.28], [0.0, 4.639, 3.28], [0.0, 2.32, 4.92], [0.0, 6.959, 4.92], [2.304, 7.144, 6.588], [2.31, 2.279, 6.536], [-1.969, 4.749, 8.255], [2.19, 4.61, 8.189], [-4.511, 4.645, 9.194], [1.831, 3.668, 10.886], [-0.882, 2.402, 11.066], [0.198, 6.978, 11.097], [0.43, 8.221, 13.073], [-1.081, 3.598, 13.088], [1.992, 3.556, 13.131], [1.995, 6.041, 13.342], [0.481, 1.468, 13.438], [-1.147, 6.104, 13.443], [-2.647, 4.119, 13.627], [3.547, 4.091, 13.739], [0.438, 4.096, 13.748], [3.55, 5.249, 15.142], [0.434, 5.25, 15.147], [-2.648, 5.231, 15.17], [0.448, 7.836, 15.511], [-1.105, 3.199, 15.516], [1.992, 3.223, 15.525], [1.992, 5.833, 15.828], [0.445, 1.183, 15.86], [-1.102, 5.821, 15.863], [1.992, 6.977, 17.288], [0.445, 2.343, 17.291], [-1.101, 6.98, 17.292], [0.453, 4.957, 17.64], [3.53, 4.956, 17.64], [-2.648, 4.953, 17.638], [-1.102, 2.913, 17.993], [1.991, 2.909, 17.996], [0.446, 7.55, 17.993], [-1.102, 4.068, 19.415], [1.991, 4.07, 19.412], [0.447, 8.705, 19.415], [1.992, 6.667, 19.769], [0.453, 2.022, 19.77], [-1.109, 6.661, 19.768], [0.444, 4.638, 20.115], [3.539, 4.636, 20.116], [-2.647, 4.642, 20.121]]}}, {"contact_face": "(10-10)", "contact_strains_percent": [4.6, -5.7], "area_angstrom2": 43.0, "formula": "B40Cd14Hf24Te19", "electron_barrier_eV": 0.25, "hole_barrier_eV": 0.99, "interface_energy_J_per_m2": 1.74, "rough_electron_barriers_at_the_semiconductors_upper_and_lower_faces_from_the_field_in_its_middle_eV": [0.58, -0.08], "k_mesh": [4, 4, 1], "largest_force_eV_per_angstrom": 0.065, "relaxation_settled": true, "thickest_mixed_layer_angstrom": 0.0, "contact_atoms": 64, "contact_atoms_over_3.6_angstrom_from_the_semiconductors": 53, "structure_from_the_learned_potential": {"lattice_angstrom": [[4.639, 4.639, 0.0], [-4.639, 4.639, 0.0], [-2.956, 0.577, 42.671]], "species": ["Hf", "Hf", "Hf", "Hf", "B", "B", "B", "B", "B", "B", "B", "B", "Hf", "Hf", "Hf", "Hf", "Te", "Te", "Te", "Te", "Cd", "Cd", "Te", "Te", "Cd", "Cd", "Te", "Te", "Cd", "Cd", "Te", "Te", "Cd", "Cd", "Te", "Te", "Cd", "Cd", "Te", "Te", "Cd", "Cd", "Te", "Te", "Cd", "Cd", "Te", "Te", "Te", "Hf", "Hf", "Hf", "Hf", "B", "B", "B", "B", "B", "B", "B", "B", "Hf", "Hf", "Hf", "Hf", "B", "B", "B", "B", "B", "B", "B", "B", "Hf", "Hf", "Hf", "Hf", "B", "B", "B", "B", "B", "B", "B", "B", "Hf", "Hf", "Hf", "Hf", "B", "B", "B", "B", "B", "B", "B", "B"], "cartesian_positions_angstrom": [[0.023, 7.265, -17.205], [2.343, 4.944, -17.201], [-2.296, 4.944, -17.191], [0.024, 2.624, -17.186], [-2.298, 2.629, -16.278], [2.347, 2.621, -16.277], [0.022, 4.951, -16.271], [0.027, 0.302, -16.269], [1.182, 6.114, -15.469], [3.502, 3.779, -15.463], [-1.137, 3.791, -15.375], [1.186, 1.459, -15.373], [1.187, 3.786, -14.428], [-1.147, 1.468, -14.426], [-3.446, 3.782, -14.41], [-1.145, 6.106, -14.412], [3.528, 3.81, -12.555], [1.165, 6.069, -12.533], [0.077, 2.589, -12.021], [-2.313, 4.931, -11.813], [-4.58, 4.671, -9.901], [-0.044, 4.699, -9.894], [0.01, 6.991, -8.235], [-0.005, 2.336, -8.187], [-2.314, 2.316, -6.523], [2.322, 2.32, -6.534], [-2.32, 4.639, -4.92], [2.32, 4.639, -4.92], [4.639, 4.639, -3.28], [0.0, 4.639, -3.28], [0.0, 2.32, -1.64], [0.0, 6.959, -1.64], [2.32, 6.959, 0.0], [2.32, 2.32, 0.0], [-2.32, 4.639, 1.64], [2.32, 4.639, 1.64], [4.639, 4.639, 3.28], [0.0, 4.639, 3.28], [0.0, 2.32, 4.92], [0.0, 6.959, 4.92], [2.284, 6.911, 6.565], [2.357, 2.418, 6.564], [-2.256, 4.658, 8.118], [2.256, 4.654, 8.335], [0.088, 0.847, 9.509], [-0.109, 3.632, 9.661], [-1.774, 6.649, 12.026], [0.332, 8.781, 12.082], [-0.601, 3.193, 12.645], [1.716, 3.173, 14.473], [-0.633, 5.524, 14.476], [-2.926, 3.223, 14.486], [-0.589, 0.882, 14.489], [1.71, 5.518, 15.367], [-2.932, 5.515, 15.441], [-0.612, 7.836, 15.454], [-0.612, 3.198, 15.514], [0.55, 4.358, 16.313], [-1.772, 2.038, 16.322], [-1.771, 6.677, 16.323], [-4.09, 4.358, 16.327], [2.862, 4.362, 17.232], [0.552, 6.673, 17.232], [-1.772, 4.359, 17.246], [0.549, 2.039, 17.245], [-4.091, 4.356, 18.172], [-1.775, 2.034, 18.17], [-1.768, 6.68, 18.172], [0.555, 4.364, 18.169], [-0.611, 7.838, 19.082], [1.708, 5.518, 19.086], [-2.93, 5.519, 19.088], [-0.61, 3.2, 19.084], [-0.611, 5.52, 19.99], [1.708, 3.201, 19.99], [-2.932, 3.199, 19.989], [-0.613, 0.88, 19.989], [-0.61, 7.839, 20.898], [1.709, 5.52, 20.9], [-2.93, 5.52, 20.899], [-0.611, 3.2, 20.897], [-1.77, 6.68, 21.819], [0.549, 4.361, 21.818], [-4.09, 4.36, 21.816], [-1.771, 2.041, 21.816], [-1.773, 4.36, 22.723], [0.546, 2.04, 22.721], [0.548, 6.681, 22.724], [2.868, 4.362, 22.722], [-1.77, 6.681, 23.631], [0.549, 4.361, 23.631], [-4.09, 4.361, 23.632], [-1.771, 2.041, 23.631], [-2.937, 5.517, 24.543], [-0.617, 3.195, 24.542], [-0.605, 7.847, 24.542], [1.714, 5.526, 24.543]]}, "structure_relaxed_in_r2scan": {"lattice_angstrom": [[4.639, 4.639, 0.0], [-4.639, 4.639, 0.0], [-2.964, 0.581, 42.696]], "species": ["Hf", "Hf", "Hf", "Hf", "B", "B", "B", "B", "B", "B", "B", "B", "Hf", "Hf", "Hf", "Hf", "Te", "Te", "Te", "Te", "Cd", "Cd", "Te", "Te", "Cd", "Cd", "Te", "Te", "Cd", "Cd", "Te", "Te", "Cd", "Cd", "Te", "Te", "Cd", "Cd", "Te", "Te", "Cd", "Cd", "Te", "Te", "Cd", "Cd", "Te", "Te", "Te", "Hf", "Hf", "Hf", "Hf", "B", "B", "B", "B", "B", "B", "B", "B", "Hf", "Hf", "Hf", "Hf", "B", "B", "B", "B", "B", "B", "B", "B", "Hf", "Hf", "Hf", "Hf", "B", "B", "B", "B", "B", "B", "B", "B", "Hf", "Hf", "Hf", "Hf", "B", "B", "B", "B", "B", "B", "B", "B"], "cartesian_positions_angstrom": [[0.037, 7.259, -17.211], [2.356, 4.94, -17.203], [-2.284, 4.94, -17.196], [0.036, 2.62, -17.19], [-2.288, 2.623, -16.273], [2.361, 2.617, -16.268], [0.035, 4.948, -16.27], [0.038, 0.294, -16.264], [1.193, 6.11, -15.465], [3.517, 3.771, -15.456], [-1.126, 3.79, -15.367], [1.198, 1.451, -15.367], [1.197, 3.795, -14.432], [-1.133, 1.453, -14.429], [-3.438, 3.772, -14.407], [-1.119, 6.102, -14.407], [3.534, 3.808, -12.554], [1.18, 6.065, -12.515], [0.085, 2.596, -12.061], [-2.335, 4.967, -11.782], [-4.688, 4.64, -9.906], [-0.011, 4.712, -9.922], [0.012, 6.975, -8.208], [-0.008, 2.335, -8.203], [-2.303, 2.319, -6.533], [2.311, 2.315, -6.547], [-2.32, 4.639, -4.92], [2.32, 4.639, -4.92], [4.639, 4.639, -3.28], [0.0, 4.639, -3.28], [0.0, 2.32, -1.64], [0.0, 6.959, -1.64], [2.32, 6.959, 0.0], [2.32, 2.32, 0.0], [-2.32, 4.639, 1.64], [2.32, 4.639, 1.64], [4.639, 4.639, 3.28], [0.0, 4.639, 3.28], [0.0, 2.32, 4.92], [0.0, 6.959, 4.92], [2.288, 6.917, 6.563], [2.347, 2.386, 6.559], [-2.205, 4.637, 8.101], [2.184, 4.632, 8.271], [0.039, 0.744, 9.337], [-0.104, 3.471, 9.658], [-1.628, 6.806, 12.025], [0.317, 8.774, 12.051], [-0.592, 3.228, 12.623], [1.706, 3.18, 14.51], [-0.626, 5.519, 14.517], [-2.911, 3.222, 14.523], [-0.589, 0.9, 14.517], [1.713, 5.522, 15.382], [-2.929, 5.521, 15.438], [-0.604, 7.846, 15.462], [-0.61, 3.199, 15.544], [0.549, 4.36, 16.34], [-1.765, 2.046, 16.346], [-1.762, 6.688, 16.332], [-4.093, 4.358, 16.33], [2.874, 4.361, 17.25], [0.551, 6.684, 17.252], [-1.767, 4.362, 17.266], [0.551, 2.044, 17.268], [-4.09, 4.359, 18.19], [-1.774, 2.036, 18.19], [-1.764, 6.685, 18.19], [0.558, 4.367, 18.188], [-0.607, 7.842, 19.094], [1.711, 5.522, 19.097], [-2.928, 5.522, 19.098], [-0.608, 3.202, 19.094], [-0.607, 5.524, 20.004], [1.713, 3.204, 20.004], [-2.93, 3.201, 20.004], [-0.61, 0.881, 20.006], [-0.608, 7.84, 20.923], [1.711, 5.522, 20.921], [-2.927, 5.522, 20.923], [-0.609, 3.202, 20.923], [-1.767, 6.682, 21.83], [0.55, 4.361, 21.83], [-4.088, 4.36, 21.831], [-1.768, 2.042, 21.831], [-1.77, 4.359, 22.747], [0.548, 2.041, 22.745], [0.554, 6.683, 22.748], [2.874, 4.363, 22.745], [-1.768, 6.682, 23.659], [0.552, 4.36, 23.659], [-4.089, 4.362, 23.664], [-1.768, 2.041, 23.665], [-2.931, 5.518, 24.564], [-0.614, 3.196, 24.564], [-0.604, 7.845, 24.564], [1.714, 5.524, 24.567]]}}], "notes_on_the_results": {"notes": ["in cells 1 and 2 the two interfaces together are rich in the semiconductor's anions, as the search could choose among a face's endings and add atoms; a real contact with fewer to draw on could have another barrier", "at electron barriers under 0.12 eV the Fermi level is inside r²SCAN's own conduction band, whose electrons may hold the barrier up", "the search could add or remove atoms at the chemical potentials given, as if from a reservoir, and the interface energy includes what that gained; had the two crystals been their only source, with pure elements left over, the same cells would give 2.92 J/m², or less if those elements reacted in turn", "the calculated gap is 0.2 to 0.4 eV narrower than the measured one"]}, "run_times": ["structure search with the learned potential PET-MAD, 2 runs (84 to 97 atoms): 411 to 1,075 s each on 16 vCPUs (AMD EPYC, Intel Xeon).", "r²SCAN relaxation in our DFT code, 2 runs (84 to 97 atoms): 127 to 153 s each on 16 vCPUs (AMD EPYC).", "r²SCAN single point in our DFT code (84 atoms): 216 s on 16 vCPUs (AMD EPYC).", "r²SCAN single point in our DFT code (97 atoms): 109 s on 16 vCPUs (AMD EPYC)."]}